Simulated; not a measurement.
{"formula": "KCr4O8", "space_group": "I4/m", "property": "relaxed structure and formation energy", "method": {"name": "r²SCAN", "program": "dft", "known_error": "On oxides and halides in our tests, it missed measured formation enthalpies by 0.07 eV per atom and volumes by 1% on average. Its competing phases and elements may have used any of our builds. Put on one zero, their energies agreed within 0.13 meV per atom in nine of ten, but about one magnetic run in fifty ended in another state."}, "notes": ["A learned potential took the relaxation's first steps, and DFT finished it. No distortion of lower symmetry was looked for, except any that an order of spins or orbitals brings, so the crystal may be unstable against one.", "The hull is built from a list of measured and predicted phases of these elements, in the same method. Most of those were relaxed by a learned potential and then loosely by DFT, which in a few left the potential's cell as it was.", "In our tests the cohesive energies of 22 transition metals missed by 0.4 eV per atom on average, and a compound carries its elements' errors in proportion.", "A label such as O1 counts that element's sites, in the structure's order.", "The formation energy is relative to bcc K, antiferromagnetic bcc Cr and O₂ molecules.", "Without a U, r²SCAN can turn an insulating oxide or halide with moments into a metal.", "r²SCAN can give a metal moments that are too large, or that the real one lacks, and can choose the wrong order."], "caution": "Some of these results are doubtful; see the notes after them.", "structure": {"cell": {"a": 9.745, "c": 2.937}, "sites": [["K", "2a", 0, 0, 0], ["Cr", "8h", 0.1523, 0.3362, 0], ["O", "8h", 0.0398, 0.6627, 0], ["O", "8h", 0.2977, 0.6541, 0]], "relaxed_in": "r²SCAN", "before_relaxation": {"source": "a calculated one from the Materials Project", "space_group": "I4/m", "cell": {"a": 9.948, "c": 3.007}, "sites": [["K", "2a", 0, 0, 0], ["Cr", "8h", 0.1519, 0.3354, 0], ["O", "8h", 0.0397, 0.6627, 0], ["O", "8h", 0.2977, 0.6546, 0]]}}, "values": {"formation_energy_eV_per_atom": -2.274, "energy_above_hull_meV_per_atom": 0, "cohesive_energy_eV_per_atom": 5.16, "band_gap_eV": 0.0, "states_at_fermi_level_per_eV_per_atom": 0.24, "unenhanced_sommerfeld_coefficient_mJ_per_K2_per_mol_of_atoms": 0.57, "density_g_per_cm3": 4.47, "volume_Å3_per_atom": 10.73, "magnetic_order": "ferromagnetic", "kind_of_order_is_decided_in_this_method": true, "net_moment_μB_per_formula_unit": 9.0, "dimensions_of_bonding": 3, "is_polar": false, "nearest_neighbours_Å": {"Cr–O": 1.87, "K–O": 2.88}, "neighbours": {"K": "12 O (8 at 2.88 and 4 at 3.31 Å) and 2 K at 2.94 Å", "Cr": "6 O at 1.87 to 1.96 Å [CrO₆ octahedron, angles 81 to 101°]", "O1": "3 Cr (1 at 1.87 and 2 at 1.90 Å) and 1 K at 3.31 Å", "O2": "3 Cr (1 at 1.92 and 2 at 1.96 Å) and 2 K at 2.88 Å"}, "shortest_distances_of_other_pairs_Å": {"Cr–Cr": 2.93, "K–Cr": 3.6}, "lowest_mixture_of_other_formulas": [{"formula": "Cr2O3", "space_group": "R-3c", "share_of_atoms": 0.385, "formation_energy_eV_per_atom": -2.435, "structure_is_from": "the Materials Project"}, {"formula": "CrO2", "space_group": "P4_2/mnm", "share_of_atoms": 0.346, "formation_energy_eV_per_atom": -2.185, "structure_is_from": "the Materials Project"}, {"formula": "K2CrO4", "space_group": "Pnma", "share_of_atoms": 0.269, "formation_energy_eV_per_atom": -2.149, "structure_is_from": "the Materials Project"}], "energy_above_that_mixture_meV_per_atom": -2}, "measured": ["The measured magnetic order is ferromagnetic, at low temperature (quoted by Arévalo‐López et al., Advanced Science, 2025).", "The measured Curie temperature is 180 K (quoted by Arévalo‐López et al., Advanced Science, 2025).", "A real order can be non-collinear, or repeat over a longer distance than any of the few arrangements that are calculated.", "Measured: saturation moment per atom 0.68 μB."], "notes_on_the_results": {"notes": ["The states at the Fermi level are averaged over about 0.1 eV. Its bands overlap so little that this average may be what gives it most of them, so they and the Sommerfeld coefficient are only rough.", "Through its 6 O, Cr shares edges with 4 Cr, and corners with 4 Cr (Cr–O–Cr 129°). That count leaves out K.", "Learned potentials relaxed some other structures of this formula and put them higher, and DFT didn't calculate them. The nearest is in space group C2/m, and is estimated to lie about 100 meV per atom higher.", "The relaxed crystal is itself among the listed phases, one from the Materials Project, and the Materials Project or the COD lists a sample in its space group.", "It has no gap, as the valence and conduction bands overlap, by at least 0.16 eV."]}, "run_times": {"relaxation_and_ground_state": ["r²SCAN single point, 4 runs (13 atoms): from 7 s (192 k-points, light settings) to 13 s (192 k-points, spin-polarised, light settings) on 4 vCPUs (AMD EPYC), summing to 41 s.", "r²SCAN single point, 18 runs (spin-polarised): from 7 s (26 atoms, 96 k-points, light settings) to 50 s (26 atoms, 324 k-points) on 16 vCPUs (AMD EPYC), summing to 5.0 min.", "r²SCAN relaxation, 3 runs (spin-polarised): from 17 s (13 atoms, 324 k-points, 6 steps) to 4.9 min (26 atoms, 160 k-points, 13 steps) on 16 vCPUs (AMD EPYC), summing to 5.6 min.", "r²SCAN single point with band energies, 5 runs (13 atoms, 648 k-points, spin-polarised): from 12 s (bands at 25 k-points) to 25 s (bands at 405 k-points) on 16 vCPUs (AMD EPYC), summing to 97 s.", "Together these used 3.3 vCPU-hours."]}}